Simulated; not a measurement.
{"formula": "VIr", "space_group": "Cmmm", "property": "magnetic ordering temperature, exchange couplings and magnons", "method": {"name": "r²SCAN linear response, with a classical Monte Carlo", "program": "The DFT code and UppASD 6.0.2"}, "notes": ["The spins are turned slightly, with all the electrons free to relax, and the energy is mapped on E = −Σ J e·e over pairs of unit vectors, so a positive J favours parallel spins.", "The Curie–Weiss temperature is much rougher than an ordering temperature, and can have the wrong sign where couplings compete.", "A coupling's neighbours are the number of such pairs that an atom of its first site has, on average.", "An element's sites are numbered as they come in the structure.", "The values leave out spin–orbit coupling.", "The remaining notes are on the crystal's structure and ground state.", "A crystal with this formula and space group has been made, but this one began from another, predicted structure, and needn't have the same arrangement of atoms."], "caution": "Some of these results are doubtful; see the notes after them.", "structure": {"cell": {"a": 7.141, "b": 7.741, "c": 3.966}, "sites": [["V", "2a", 0, 0, 0], ["V", "2b", 0.5, 0, 0], ["V", "4j", 0, 0.2148, 0.5], ["Ir", "4e", 0.25, 0.25, 0], ["Ir", "4h", 0.2779, 0, 0.5]], "relaxed_in": "r²SCAN", "starting_structure": "a calculated one from the Alexandria database"}, "values": {"neel_temperature_K": 74, "mean_field_temperature_K": 142, "curie_weiss_temperature_K": -111, "model_keeps_the_order": true, "magnon_bandwidth_meV": 272, "fastest_magnon_speed_km_per_s": 67, "mean_spins_with_what_they_induce_μB": {"V3": 0.43}, "chief_couplings": [{"pair": "V3–V3", "distance_Å": 3.33, "neighbours": 1, "spins": "opposed", "J_meV": 3.8}, {"pair": "V3–V3", "distance_Å": 3.61, "neighbours": 2, "spins": "opposed", "J_meV": -0.9}, {"pair": "V3–V3", "distance_Å": 3.97, "neighbours": 2, "spins": "parallel", "J_meV": 7.3}, {"pair": "V3–V3", "distance_Å": 5.18, "neighbours": 2, "spins": "opposed", "J_meV": -15.1}, {"pair": "V3–V3", "distance_Å": 5.27, "neighbours": 4, "spins": "parallel", "J_meV": 1.1}, {"pair": "V3–V3", "distance_Å": 5.36, "neighbours": 4, "spins": "opposed", "J_meV": 0.9}, {"pair": "V3–V3", "distance_Å": 5.94, "neighbours": 2, "spins": "opposed", "J_meV": -1.6}, {"pair": "V3–V3", "distance_Å": 7.93, "neighbours": 2, "spins": "parallel", "J_meV": -6.6}]}, "ground_state": {"method": "r²SCAN", "program": "dft", "energy_above_hull_meV_per_atom": 27, "magnetic_order": "antiferromagnetic"}, "notes_on_the_results": {"notes": ["The state that began with all its spins parallel has lost its moments, and lies 6.6 meV per spin above this order in r²SCAN, which is far less than parallel spins do in the model. So its spins don't follow the model, and none of these values can be relied on.", "In this calculation it is a metal.", "All of one atom's couplings add up to: V3 +36.7 meV. In such a sum each counts as positive where it favours this order. The model fades them out between 12 and 24 Å, and each sum is of the faded ones, though the chief couplings are given whole. In the model, parallel spins lie 33 meV per spin above this order, with the structure held.", "In the model this order is stable against every small turn, so no spiral, canting or other order lies lower.", "Moments this small change their size as they turn, which the model leaves out, so the temperatures may be wrong by a factor of two or more. Couplings that oppose this order cancel 51% of those that favour it. The Monte Carlo's figure is sensitive to errors in that share.", "The magnons are from linear spin-wave theory without anisotropy. The long waves' speed in the slowest direction couldn't be settled. The higher magnons would be broadened by the electrons' spin flips. The model holds these small moments at a fixed size, so its magnons may be far off.", "The response is on a k-mesh of 1,000 points, with a smearing of 0.1 eV.", "A metal's distant couplings converge slowly. In our test on 142 metals of up to 16 atoms, by the force theorem, a k-mesh 1.5 times as fine, with the couplings faded out by 36 Å, changed the mean-field temperature by a median 1%. It changed those stiffnesses and magnon speeds that we would give as values by a median 3%, and one in ten by over 14%, and it reversed the order's stability against small turns in 9 of the metals.", "The remaining notes are on the crystal's structure and ground state.", "The crystal lies 27 meV per atom above another structure of this formula, a measured one (COD 2310206) in space group Cmmm too but with its atoms arranged differently.", "DFT often gives a metal weak moments that the real one lacks, so this one's may not be real."]}, "run_times": {"this_property": ["r²SCAN single point (8 atoms, 128 k-points, spin-polarised, light settings): 43 s on 4 vCPUs (Intel Xeon).", "r²SCAN single point with exchange couplings (8 atoms, 1,000 k-points, spin-polarised): 10 min on 16 vCPUs (Intel Xeon).", "UppASD, classical Heisenberg Monte Carlo temperature scan with the model's ground state and spin waves (2 spins and 1,028 couplings per cell, supercells of some thousands of spins): 7.6 min on 2 vCPUs (Intel Xeon).", "Together these used 3.0 vCPU-hours."]}}